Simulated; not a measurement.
{"formula": "Mg2In5", "space_group": "I4/mmm", "property": "plasma frequency and Fermi velocity", "method": {"name": "r²SCAN", "program": "The DFT code and BoltzTraP2 26.3.1", "known_error": "In our tests on 28 metals, its plasma frequencies missed the measured ones by 13% in the median and were mostly too high, most of all in the magnets Fe and FeSn, at 1.7 and 2.6 times the measured."}, "notes": ["BoltzTraP2 interpolated the bands from 1063 irreducible k-points. The sums over the Fermi surface are at 300 K, without spin–orbit coupling. The plasma frequency is Drude's, unscreened. All electrons are taken to have one mean free path λ, which isn't calculated. Correlations that make electrons heavier are left out."], "caution": "The crystal's structure or ground state is in some doubt; see the notes after the results.", "structure": {"cell": {"a": 9.481, "c": 7.889}, "sites": [["Mg", "8h", 0.2037, 0.2037, 0], ["In", "4e", 0, 0, 0.1906], ["In", "16n", 0, 0.2929, 0.316]], "relaxed_in": "r²SCAN", "starting_structure": "a calculated one from the Alexandria database"}, "values": {"plasma_frequency_eV": 4.48, "rms_fermi_velocity_1e5_m_per_s": 8.78, "resistivity_times_mean_free_path_1e-16_ohm_m2": 23.0, "lowest_plasma_frequency_eV": 3.64, "highest_plasma_frequency_eV": 4.84, "resistivity_times_mean_free_path_along_best_axis_1e-16_ohm_m2": 20.3, "resistivity_times_mean_free_path_along_worst_axis_1e-16_ohm_m2": 31.0}, "ground_state": {"method": "r²SCAN", "program": "dft", "energy_above_hull_meV_per_atom": 11, "magnetic_order": "none"}, "notes_on_the_results": {"notes": ["The plasma frequency is 4.84 eV in the ab plane and 3.64 along c, with a root mean square of 4.48. On their own k-mesh, these sums have 0.25 states per eV and atom at the Fermi level.", "The resistivity times λ is 20.3 × 10⁻¹⁶ Ω m² in the ab plane and 31.0 along c, with a harmonic mean of 23.0.", "The remaining notes are on the crystal's structure and ground state.", "The crystal lies 11 meV per atom above another structure of this formula, one built by analogy with a form of Ti₂In₅, in space group P4/mbm."]}, "run_times": {"this_property": ["r²SCAN single point with band energies, 9 runs (14 atoms, 5×5×5 k-mesh): from 12 s (bands at 30 k-points) to 70 s (bands at 1,063 k-points) on 16 vCPUs (Intel Xeon), summing to 5.4 min.", "BoltzTraP2, band interpolation and Boltzmann transport, 5 runs (14 atoms, 6 bands): from 7 s (30 irreducible k-points) to 15 s (1,063 irreducible k-points) on 4 vCPUs (AMD EPYC), summing to 47 s.", "Together these used 90 vCPU-minutes."]}}